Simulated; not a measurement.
{"formula": "BiScO4", "space_group": "Cmmm", "property": "point defect", "of": {"defect": "interstitial Sc"}, "method": {"name": "HSE06 supercell at one k-point, with the atoms held where r²SCAN left them after a search in PBEsol, and corrected for its size", "program": "VASP 6.6.1, with our DFT code for the band gap and the permittivities, and pydefect 0.10.1 for the correction", "known_error": "This sort of defect wasn't checked systematically, but donors' levels deeper than 0.1 eV were 0.3 eV from measured ones on average, and anion vacancies' 0.5 eV."}, "notes": ["Charges from +3 to +1 were calculated, in a supercell of 72 atoms whose images lie 9.7 Å apart. There, at one mean-value k-point, away from Γ, VASP relaxed eight defect structures with PBEsol, and then, with r²SCAN, the best at each charge that the defect held. A relaxation stops, often at its first step in the second functional, once it is predicted to gain under 4 meV more in the first or 8 meV in the second, and that gain is counted. One that runs out of steps may have up to 50 meV left. The size correction (after Kumagai and Oba) uses a static permittivity of 16.5 to 17.6 by axis.", "Only its likeliest places were calculated, so a lower one may have been missed. Only the nearest neighbours are listed, so longer bonds may be left out."], "caution": "Some of these results are doubtful; see the notes after them.", "structure": {"cell": {"a": 6.735, "b": 6.992, "c": 3.282}, "sites": [["Bi", "2a", 0, 0, 0], ["Sc", "2c", 0.5, 0, 0.5], ["O", "4g", 0.3059, 0, 0], ["O", "4j", 0, 0.1952, 0.5]], "relaxed_in": "r²SCAN", "starting_structure": "a calculated one from the Alexandria database"}, "values": {"host_band_gap_eV": 1.75, "stable_charges": null, "transition_levels": [{"charges": "+3/+1", "above_valence_band_eV": null, "below_conduction_band_eV": null}, {"charges": "+1/0", "above_valence_band_eV": null, "below_conduction_band_eV": null}]}, "ground_state": {"method": "r²SCAN", "program": "our DFT code", "energy_above_hull_meV_per_atom": 22, "magnetic_order": "none"}, "notes_on_the_results": {"notes": ["VASP then ran HSE06 on two of the defect's structures and on the perfect cell, with the atoms held. Those are the states that were stable in r²SCAN or might become so, with any other spin that lay lowest in PBEsol but that neither of the two could hold, and the hybrid hasn't tested any other charge. The valence-band top is the perfect cell's highest level, moved by r²SCAN's step from its k-point to the true top, and the gap of 1.7 eV is HSE06's by our DFT code. These values leave out spin–orbit coupling, which widens the ground state's gap by 0.04 eV.", "The study in r²SCAN has these doubts. Whether a charge more negative than +2 is stable isn't known, since that turns on an energy that this method can't give. The hybrid ran only on its structures, so a level beside a charge of 0 isn't settled here either.", "As the Fermi level rises through the gap, the defect's charge seems to go from +3 to +1, then 0. (+3/+1) isn't settled: at a charge of +2, the search for a trapped electron found only one that has at most a quarter of its orbital on any one atom, and whose depth this method can't give. Such a carrier can still be a small polaron that one atom shares with its neighbours. By r²SCAN or r²SCAN+rVV10, with the self-interaction taken out, most that we examined had over two thirds of their orbital on seven atoms. Whatever that state's energy, the charges +3 and +1 cross 1.44 eV above the valence-band top and 0.31 eV below the conduction-band bottom. The charge of +1 may not be stable at all, since the state at a charge of +2 may lie lower. (+1/0) is shallow: no supercell had that charge, and a hydrogen-like model with a calculated band mass of 0.26 free-electron masses binds it by roughly 0.013 eV. No negative state was found to be stable in the gap.", "Counting from the valence-band top, the study from r²SCAN's energies, in the same gap, has (+3/+1) unsettled at 1.47 eV; (+1/0) shallow, about 0.013 eV from the conduction-band bottom by a hydrogen-like model. Not all of that study's levels are settled.", "At a charge of +3, it has 6 O at 2.01 to 2.14 Å. At a charge of +1, it has 6 O at 1.94 to 2.32 Å, and one Bi atom has moved 0.9 Å away from it.", "Where Sc has a partly filled d or f shell, its levels are less sure, since its structures and spins come from semilocal functionals, and a hybrid too can misplace such a shell. No run was made at a charge of 0, so a deeper state there isn't ruled out. No run was made at a negative charge, since the search stops where PBEsol shows no level of the defect's own for more electrons, so such a state isn't ruled out.", "The remaining notes are on the crystal's structure and ground state.", "At its size, the gap in r²SCAN is typically 20 to 40% too narrow, by our tests, and can be under half the real one."]}, "run_times": {"this_property": ["Our DFT code, r²SCAN single point (6 atoms, 128 k-points): 5 s on 4 vCPUs (AMD EPYC).", "Our DFT code, HSE06 single point with band energies (6 atoms, 216 k-points, bands at 1 k-point): 31 s on 16 vCPUs (AMD EPYC).", "Our DFT code, r²SCAN single point with band energies (6 atoms, 216 k-points, bands at 4 k-points): 6 s on 4 vCPUs (AMD EPYC).", "Our DFT code, r²SCAN DFPT Γ-point phonons, permittivity and Born charges with their ground state (6 atoms, 512 k-points, further k-points of its own for the field's response): 42 s on 16 vCPUs (AMD EPYC).", "pydefect, finite-size charge corrections, 17 runs: 2 to 4 s each on 4 vCPUs (AMD EPYC), summing to 38 s.", "Its runs, timed or not, include those on the perfect crystal, and the semilocal search for the defect's structures."]}}